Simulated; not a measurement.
{"formula": "BaIn(BO3)F2", "space_group": "P6_3/m", "property": "lattice thermal conductivity", "of": {"temperature_K": 300}, "method": {"name": "the phonons' Boltzmann equation with three-phonon, four-phonon and isotope scattering, and wave-like tunnelling between branches, on forces from r²SCAN", "program": "The DFT code, phono3py 4.13 and FourPhonon 1.3, with our own scripts for the force constants", "known_error": "In our test of r²SCAN near 300 K on 7 crystals with such strongly damped phonons, it was typically a factor of 1.4 from the measured value, and mostly too low."}, "notes": ["The crystal is taken as perfectly ordered, and any mixing of its elements on one kind of site, as in a solid solution, would usually lower the conductivity, and greatly if their masses differ widely.", "The conductivity is a mean over directions, for the perfect lattice as it is at 0 K, whether or not that survives to this temperature.", "The force constants were fitted to the forces in 84 randomly displaced supercells, with Born charges found by perturbation theory with r²SCAN.", "The strongest bonds set the cubic forces' share, which says little of a loosely held atom.", "The carriers' medians are weighted by the heat that each mode carries, and that of the free path needn't be the product of the other two. These medians follow whichever modes still carry the heat, so more scattering can raise them.", "Branches are counted from the lowest at each wavevector.", "The phonons' mesh has 405 wavevectors, and a listed mode's share of the heat is that of all its equivalent wavevectors together. The modes nearest Γ also stand for the longer waves that the mesh misses, so their shares, and those of the lowest frequencies, depend on the mesh. The four-phonon rates are sampled at random, so the lifetime and share of a mode that is scattered mostly that way can be far off.", "Tunnelling between branches is in the conductivity, and is left out of the shares of the heat and of the medians.", "Wavevectors q are in the reciprocal axes of the conventional cell.", "The remaining notes are on the crystal's structure and ground state.", "The gap in r²SCAN is typically 20 to 30% too narrow, by our tests."], "caution": "Some of these results are doubtful; see the notes after them.", "values": {"conductivity_W_per_m_K": 1.3, "conductivity_by_axis_W_per_m_K": {"a": 1.1, "b": 1.1, "c": 1.8}, "isotopically_pure_conductivity_W_per_m_K": 1.4, "conductivity_in_100_nm_grains_W_per_m_K": 1.2, "conductivity_by_axis_within_one_100_nm_grain_W_per_m_K": {"a": 1.0, "b": 1.0, "c": 1.6}, "frequency_below_which_heat_is_carried_in_100_nm_grains_cm-1": {"50%": 65, "90%": 324}, "percent_of_heat_by_the_lowest_three_branches_in_100_nm_grains": 47, "lattice_thermal_diffusivity_mm2_per_s": 0.58, "isochoric_heat_capacity_MJ_per_m3_K": 2.32, "heat_carriers": {"median_free_path_nm": 5.3, "median_speed_km_per_s": 2.1, "median_lifetime_ps": 2.5, "percent_of_heat_capacity_that_carries_half_the_heat": 1.6}, "frequency_below_which_heat_is_carried_cm-1": {"50%": 56, "90%": 307}, "percent_of_heat_by_frequency_cm-1": {"0 to 50": 44, "50 to 100": 29, "100 to 150": 6, "150 to 200": 3, "200 to 250": 3, "250 to 300": 5, "300 to 350": 4, "350 to 400": 2, "over 400": 5}, "percent_of_heat_by_branch": {"1": 15, "2": 20, "3": 16, "4": 5, "5": 9, "6": 4, "7 to 48": 31}, "modes_that_carry_the_most_heat": [{"branch": 3, "at": "q = (1/9, 0, 1/5)", "equivalent_wavevectors": 12, "frequency_cm-1": 48, "speed_km_per_s": 4.1, "lifetime_ps": 3.8, "percent_of_heat": 5.4}, {"branch": 2, "at": "q = (1/9, 0, 1/5)", "equivalent_wavevectors": 12, "frequency_cm-1": 28, "speed_km_per_s": 2.3, "lifetime_ps": 10, "percent_of_heat": 4.7}, {"branch": 2, "at": "q = (1/9, 0, 0)", "equivalent_wavevectors": 6, "frequency_cm-1": 21, "speed_km_per_s": 2.4, "lifetime_ps": 13, "percent_of_heat": 4.1}, {"branch": 3, "at": "q = (1/9, 0, 0)", "equivalent_wavevectors": 6, "frequency_cm-1": 41, "speed_km_per_s": 4.3, "lifetime_ps": 4.0, "percent_of_heat": 4.0}, {"branch": 3, "at": "q = (0, 0, 1/5)", "equivalent_wavevectors": 2, "frequency_cm-1": 28, "speed_km_per_s": 4.0, "lifetime_ps": 17, "percent_of_heat": 4.0}, {"branch": 1, "at": "q = (1/9, 0, 1/5)", "equivalent_wavevectors": 12, "frequency_cm-1": 26, "speed_km_per_s": 2.3, "lifetime_ps": 6.9, "percent_of_heat": 3.0}, {"branch": 5, "at": "q = (1/9, 0, 2/5)", "equivalent_wavevectors": 12, "frequency_cm-1": 65, "speed_km_per_s": 3.6, "lifetime_ps": 3.2, "percent_of_heat": 2.9}, {"branch": 1, "at": "q = (1/9, 0, 0)", "equivalent_wavevectors": 6, "frequency_cm-1": 20, "speed_km_per_s": 2.3, "lifetime_ps": 7.3, "percent_of_heat": 2.0}], "heat_capacity_weighted_anharmonic_linewidth_percent_of_frequency": 5.7, "cubic_forces_at_classical_thermal_displacements_percent_of_harmonic": 17, "four_phonon_percent_of_heat_carrying_phonons_scattering": 16, "tunnelling_percent_of_conductivity": 23}, "structure": {"cell": {"a": 5.022, "c": 9.76}, "sites": [["Ba", "2b", 0, 0, 0], ["In", "2c", "1/3", "2/3", 0.25], ["B", "2d", "2/3", "1/3", 0.25], ["O", "6h", 0.3673, 0.0962, 0.25], ["F", "4f", "1/3", "2/3", 0.0336]], "relaxed_in": "r²SCAN", "starting_structure": "a calculated one from the Open Quantum Materials Database"}, "ground_state": {"method": "r²SCAN", "program": "dft", "energy_above_hull_meV_per_atom": 66, "magnetic_order": "none"}, "notes_on_the_results": {"notes": ["The conductivity would be 16% higher without four-phonon scattering, and unchanged in the relaxation-time approximation.", "Our own correction for the longest sound waves, which phono3py's mesh samples poorly, gives 10% of the conductivity.", "The grains' walls are taken to scatter every phonon. The conductivity in grains includes 0.31 W/(m K) of tunnelling, which was calculated again with the walls' scattering added to the modes' widths. The values by axis within one grain include tunnelling.", "Tunnelling isn't calculated again for the mean values without four-phonon scattering and with one isotope of each element, but is held at 0.31 W/(m K).", "By the fitted force constants, the lowest optical mode at Γ is 72 cm⁻¹, moving the atoms mostly perpendicular to c, with 98% of its kinetic energy on Ba; and the lowest mode of the waves that double the cell, at M, is 40 cm⁻¹, with 43% of its kinetic energy on In, 37% on Ba and 11% on O. Under 40 cm⁻¹ the fit can be off by tens of cm⁻¹, and can hide a weak instability. A mode can be low because its atoms are heavy, so these shares needn't show which atom is held most loosely.", "At 300 K its phonons are strongly damped. Heat then also shifts their frequencies, which is left out, and can change the value by a third or more.", "A separate calculation of its harmonic spectrum, by frozen waves, found no imaginary mode at its own wavevectors."]}, "run_times": {"this_property": ["Drawing of randomly displaced supercells: 2 s on 4 vCPUs (Intel Xeon).", "r²SCAN single point, 72 runs: from 7 s (64 atoms, 6 k-points) to 34 s (80 atoms, 6 k-points) on 16 vCPUs, summing to 13 min.", "r²SCAN single point, 16 runs (48 atoms): from 13 s (6 k-points) to 17 s (2×2×2 k-mesh) on 4 vCPUs (AMD EPYC), summing to 4.1 min.", "r²SCAN DFPT permittivity and Born charges with their ground state (16 atoms, 75 k-points, further k-points of its own for the field's response): 10 s on 16 vCPUs (Intel Xeon).", "phono3py and FourPhonon, phonon Boltzmann transport with three-phonon scattering and randomly sampled four-phonon processes, after a fit of force constants to given forces (16 atoms, 405 three-phonon q-points): 3.8 min on 16 vCPUs (AMD EPYC).", "Together these used 4.8 vCPU-hours."]}}